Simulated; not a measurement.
{"fragment": "SiH3SiHSiH3", "formula": "Si3H7", "covered_by": "CH3*, 12 in the cell, or 7.9 a nm²", "face": "TaSi₂(10-12)", "about": "Part of a network of reactions for the thermal atomic layer deposition of TaSi2 on itself. The slab was cut from the crystal at rev-vdW-DF2's lattice (a = 4.800, c = 6.586 Å), and is 7.6 Å thick, with its lowest 52% of atoms held and Si outermost. In rev-vdW-DF2 it had the lowest surface energy of 24 endings of 6 low-index faces that aren't polar, each in its smallest cell, at chemical potentials midway between those of the film's equilibria with its two neighbouring solids. In rev-vdW-DF2's tests of this slab with Cl, CO and an adatom, a finer k-mesh than the energies' moved an energy of adsorption by up to 0.009 eV (0.6%), a wider cell (where the site was the same) by 0.01 eV (0.7%), and more held layers by 0.06 eV (3.8%), where the percentages are of those energies' mean size.", "method": "Plane-wave PAW DFT in our DFT code. rev-vdW-DF2 made the structures and vibrations, from starts that learned potentials proposed, and r²SCAN+rVV10, optB88-vdW and RPBE are single points on those structures. optB88-vdW is close kin to rev-vdW-DF2, so their agreement shows little. RPBE has no dispersion, so it binds large fragments too weakly, to the slab and to each other. A star marks what is adsorbed. Energies are electronic, with no zero-point energy unless they say so. PET-MAD ran with D3 dispersion. The slab is Ta27Si60, with its lowest 45 atoms held, in a cell of 1.53 nm² by 25 Å, with a dipole correction. Its k-mesh is 2×2 shifted for structures and 3×3 shifted for energies, which are extrapolated from a Gaussian smearing of 0.2 eV. Each energy had a search for lower electronic states. rev-vdW-DF2's also tested for a magnet, and the other methods have spin only where it found one. In a bond or a structure the slab's atoms are marked (s) and the layer's (l), and z is from the slab's highest atom under the layer alone. Atoms count as bonded within 1.22 times the sum of their covalent radii plus 0.1 Å, and hollows of different stacking aren't told apart. Wavenumbers are with the slab held still, so by the reduced mass the stretch of a bond to one of its atoms is too low, by up to about half where that atom is much the lighter. The layer is held still too, so the stretch of a heavy atom's bond to one of its light atoms can be several times too low. The layer's copies are spectators, and whatever the equation names is added to them. Every structure has that same count, which stay whole on the slab but are arranged anew, and its energy is taken against the layer alone, as its own search arranged it, which needn't be the lowest way. What is added can squeeze the spectators into the rest of a small cell, which can cost more than on a wide face at this coverage. Only a metal atom that is added, bare or in a complex, may bond to spectators, and not if one of its ligands is their like. Any other bond to one counts as another species, and so as another step. Whether such a layer would form, or last at a process's temperature, isn't tested here.", "the_layer_alone_in_rev-vdW-DF2": {"copies_by_their_bonds": {"C to 1 Si": 7, "C to 1 Si and 1 Ta; H to 1 Ta": 3, "C to 1 Ta": 2}, "it_rebuilds_the_face": "It moves atoms of the slab by up to about 1.1 Å."}, "known_errors": ["Against 9 binding energies of H, O and small molecules on Ru, Rh and Ir, derived from measurements, the mean absolute error was 0.33 eV (29% of the mean size) in rev-vdW-DF2, 0.49 (43%) in r²SCAN+rVV10, 0.33 (29%) in optB88-vdW and 0.29 (25%) in RPBE. In rev-vdW-DF2, all of them were too strong. RPBE's error is mostly that of NH₃ and two alkanes, which it binds too weakly or not at all. In rev-vdW-DF2, 7 differences between them of over 0.2 eV (0.61 on average) were 25% off, and 100% had the right sign. So rev-vdW-DF2 missed our pass mark (0.2 eV and 25%, with differences under 50% off and 85% right in sign). Trends between faces are barely tested. No measured case had a halogen, a precursor or a large ligand, or was on Mo or a compound.", "That check is of clean faces. Among spectators only two values were checked, water's binding among O on Ru and CO's barrier to burning among O on Rh (with 0.44 of a layer, against the measured 0.5), and the mean absolute error was 0.18 eV (20% of the mean size) in rev-vdW-DF2, 0.33 (37%) in r²SCAN+rVV10, 0.18 (21%) in optB88-vdW and 0.27 (30%) in RPBE. These are too few for a pass.", "A lower arrangement may exist. A fragment that is no step's reactant has seldom had such a start.", "Of 161 random states and tops on covered faces, a search twice as long from another seed found one lower by over 0.1 eV for 29 (18%), by 1.12 eV at most, and only a higher one for 25. It found one for 1 of the 2 that had none.", "In 14 random cases with no spin in the narrower cells, VASP's r²SCAN+rVV10 gave the saddles' heights over their two ends within 0.008 eV of this program's on average (1.0% of their mean size), and 0.04 eV at worst."], "search": "The learned potential PET-MAD relaxed 118 starts, and then 64 changes to the lowest. Some were set aside, as it broke up (14 starts); one of the slab's atoms left its site (11 starts). Another learned potential relaxed the lowest again. DFT relaxed 5 of the proposed structures.", "reaction": "3 SiH4(g) → SiH3SiHSiH3* + 2.5 H2(g)", "its_energy_eV": {"covered": {"rev-vdW-DF2": 0.11, "r²SCAN+rVV10": 0.02, "optB88-vdW": 0.14, "RPBE": 1.85, "range": "1.83 eV, 345% of their mean size (0.12 eV without RPBE)", "signs": "too near zero to tell"}, "clean": {"rev-vdW-DF2": -1.43, "r²SCAN+rVV10": -1.47, "optB88-vdW": -1.21, "RPBE": -0.2}}, "rise_from_the_clean_face_eV": {"rev-vdW-DF2": 1.54, "r²SCAN+rVV10": 1.49, "optB88-vdW": 1.35, "RPBE": 2.05, "range": "0.70 eV, 44% of their mean size (0.19 eV without RPBE)", "signs": "agree"}, "in_rev-vdW-DF2": {"bonded": "Si to 1 Si; Si to 1 Si and 2 Ta; H to 1 Ta (×2)", "bonded_on_the_clean_face": "Si to 1 Si and 2 Ta; H to 1 Ta; Si to 1 Si and 1 Ta", "bonds_to_the_slab_Å": {"Si5–Si(s)": [2.38], "Si7–Si(s)": [2.6], "Si7–Ta(s)": [2.62, 2.77], "H8–Ta(s)": [1.92], "H9–Ta(s)": [1.85]}, "own_bonds_Å": {"Si1–H2": 1.5, "Si1–H3": 1.5, "Si1–H4": 1.49, "Si1–Si5": 2.35, "Si5–H6": 1.5, "Si5–Si7": 2.35, "Si7–H8": 1.67, "Si7–H9": 1.86, "Si7–H10": 1.5}, "bader_charge_e": -0.6, "bader_charges_e": {"Si1": 1.95, "Si5": 0.47, "Si7": 1.21}, "work_function_eV": {"the_layer_alone": 3.86, "with_it": 3.91}, "wavenumbers_cm-1": "69 82 128 135 154 181 225 295 348 407 470 487 493 513 546 683 694 717 719 846 907 917 1297 1394 1590 2080 2094 2127 2135 2178", "to_the_nearest_spectators_Å": ["H10–H(l) 1.87", "H2–H(l) 2.21", "H6–H(l) 2.21"], "structure_Å": "Si1 0.00 0.00 3.76; H2 1.43 0.44 3.78; H3 -0.24 -0.79 5.01; H4 -0.88 1.20 3.78; Si5 -0.36 -1.53 2.01; H6 0.48 -2.70 2.41; Si7 -2.30 -2.36 0.96; H8 -2.90 -0.87 0.48; H9 -1.19 -3.85 0.82; H10 -3.39 -2.68 1.93; Si(s) -0.24 -1.48 -0.37; Ta(s) -2.71 -1.03 -1.43; Ta(s) -1.38 -3.80 -1.03; H(l) -5.21 -2.89 1.56; H(l) 2.48 1.62 2.24; H(l) 2.14 -3.94 1.64"}, "doubts": ["Some of these results are doubtful; see the notes after them."], "notes_on_the_results": {"doubts": ["SiH3SiHSiH3*, with the layer, moves an atom of the slab by about 1.76 Å, so it doesn't simply lie on the face as that was cut.", "In rev-vdW-DF2 2 of 5 starts of SiH3SiHSiH3* didn't stay as they were. The lowest of those became SiH3SiHSiH2* + H*, 0.13 eV below the given state, which may be short-lived.", "In rev-vdW-DF2 1 of 5 starts of SiH3SiHSiH3* on the clean face didn't stay as they were. The lowest of those became SiH3SiH* + SiH3*, 0.28 eV below the given state, which may be short-lived."]}, "run_times": ["a search for a fragment's layers with the learned potential PET-MAD (167 atoms): 6,184 s on 16 vCPUs (AMD EPYC).", "anneals by molecular dynamics, and relaxations with a learned potential, and not DFT (135 atoms): 141 s on one shared H100.", "relaxations with a learned potential, and not DFT, 2 runs (135 to 145 atoms): 2 s each on one shared H100.", "rev-vdW-DF2 relaxation of a slab in our DFT code, 10 runs (135 to 145 atoms): 154 to 549 s each on 16 vCPUs (AMD EPYC, Intel Xeon).", "rev-vdW-DF2 single point on a slab in our DFT code, with a search for lower electronic states, 3 runs (135 to 145 atoms): 43 to 791 s each on 16 vCPUs (AMD EPYC, Intel Xeon).", "a search for a fragment's poses with the learned potential PET-MAD (97 atoms): 691 s on 16 vCPUs (AMD EPYC).", "a search for a fragment's poses among spectators with the learned potential PET-MAD (145 atoms): 1,047 s on 16 vCPUs (AMD EPYC).", "r²SCAN+rVV10 single point on a slab in our DFT code, with a search for lower electronic states, 2 runs (135 to 145 atoms): 309 to 662 s each on 16 vCPUs (AMD EPYC, Intel Xeon).", "optB88-vdW single point on a slab in our DFT code, with a search for lower electronic states, 2 runs (135 to 145 atoms): 80 to 128 s each on 16 vCPUs (AMD EPYC).", "RPBE single point on a slab in our DFT code, with a search for lower electronic states, 2 runs (135 to 145 atoms): 102 to 123 s each on 16 vCPUs (AMD EPYC, Intel Xeon).", "rev-vdW-DF2 force constants of an adsorbate by finite differences in our DFT code, 2 runs (145 atoms): 815 to 1,120 s each on 16 vCPUs (Intel Xeon)."]}